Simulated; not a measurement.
{"step": "Ru(PhEt)(chd)* → Ru(cyclo[C(CHCH3)CHCHCHCHCH])(chd)* + H*", "covered_by": "O*, 8 in the cell, or 5.0 a nm²", "abbreviations": {"PhEt": "ethylbenzene, C8H10", "chd": "1,3-cyclohexadiene, C6H8"}, "face": "Ru(0001)", "about": "Part of a network of reactions for the thermal atomic layer deposition of Ru on itself. The slab was cut from the crystal at rev-vdW-DF2's lattice (a = 2.711, c = 4.276 Å), and is 6.4 Å thick, with its lowest 50% of atoms held. In rev-vdW-DF2's tests of this slab with Cl, CO and an adatom, a finer k-mesh than the energies' moved an energy of adsorption by up to 0.01 eV (0.5%), a wider cell (where the site was the same) by 0.01 eV (0.6%), and more held layers by 0.07 eV (3.3%), where the percentages are of those energies' mean size.", "method": "Plane-wave PAW DFT in our DFT code. rev-vdW-DF2 made the structures and vibrations, from starts that learned potentials proposed, and r²SCAN+rVV10, optB88-vdW and RPBE are single points on those structures. optB88-vdW is close kin to rev-vdW-DF2, so their agreement shows little. RPBE has no dispersion, so it binds large fragments too weakly, to the slab and to each other. A star marks what is adsorbed. Energies are electronic, with no zero-point energy unless they say so. PET-MAD ran with D3 dispersion. The slab is Ru100, with its lowest 50 atoms held, in a cell of 1.59 nm² by 27.5 Å, with a dipole correction. Its k-mesh is 2×2 shifted for structures and 3×3 shifted for energies, which are extrapolated from a Gaussian smearing of 0.2 eV. Each energy had a search for lower electronic states. rev-vdW-DF2's also tested for a magnet, and the other methods have spin only where it found one. In a bond or a structure the slab's atoms are marked (s) and the layer's (l), and z is from the slab's highest atom under the layer alone. Atoms count as bonded within 1.22 times the sum of their covalent radii plus 0.1 Å, and hollows of different stacking aren't told apart. Wavenumbers are with the slab held still, so by the reduced mass the stretch of a bond to one of its atoms is too low, by up to about half where that atom is much the lighter. The layer is held still too, so the stretch of a heavy atom's bond to one of its light atoms can be several times too low. The layer's copies are spectators, and whatever the equation names is added to them. Every structure has that same count, which stay whole on the slab but are arranged anew, and its energy is taken against the layer alone, as its own search arranged it, which needn't be the lowest way. What is added can squeeze the spectators into the rest of a small cell, which can cost more than on a wide face at this coverage. Only a metal atom that is added, bare or in a complex, may bond to spectators, and not if one of its ligands is their like. Any other bond to one counts as another species, and so as another step. Whether such a layer would form, or last at a process's temperature, isn't tested here. Each reactant and product is at its lowest found, in a cell of its own with the whole layer. But Ru(PhEt)(chd)* was sought by landing the free molecule, so a lower form may lie behind a barrier. A path may pass through such a form, and the values still count from the given one.", "the_layer_alone_in_rev-vdW-DF2": {"copies_by_their_bonds": {"O to 3 Ru": 8}}, "search": "The learned potential PET-MAD began 18 scans and 40 guesses with the bonds half made, tried tops in 64 further arrangements of the spectators, and refined the lowest. DFT tried 3 of its lowest paths, and a lower one may exist. Moves between sites, of the spectators too, are taken to be faster than the step.", "known_errors": ["Against 15 barriers of small molecules on Ru, Rh, Ir and NiAl, derived from measurements (three are those of functionals that match molecular beams, one of them RPBE), the mean absolute error was 0.41 eV (46% of the mean size) in rev-vdW-DF2, 0.50 (55%) in r²SCAN+rVV10, 0.35 (39%) in optB88-vdW and 0.16 (18%) in RPBE. On average rev-vdW-DF2 put the 7 from the gas 0.56 eV (77%) too low, the 5 splittings on the surface 0.29 eV (31%) too low and the 3 recombinations 0.28 eV (22%) too high. In rev-vdW-DF2, 29 differences between them of over 0.2 eV (0.87 on average) were 58% off, and 86% had the right sign. So rev-vdW-DF2 missed our pass mark (0.2 eV and 25%, with differences under 50% off and 85% right in sign). RPBE met it. Trends between faces are barely tested. No measured case had a halogen, a precursor or a large ligand, or was on Mo or a silicide.", "In all 26 whole reactions that were checked against tabulated enthalpies (of metal halides, carbonyls and RuO₄), all four methods put the way from the gaseous precursor to the film too far uphill, by a mean 1.6 to 1.9 eV a molecule (47% to 57% of the mean size). Their spread doesn't show this error, and how it's shared among the steps is unknown.", "That check is of clean faces. Among spectators only two values were checked, water's binding among O on Ru and CO's barrier to burning among O on Rh (with 0.44 of a layer, against the measured 0.5), and the mean absolute error was 0.18 eV (20% of the mean size) in rev-vdW-DF2, 0.33 (37%) in r²SCAN+rVV10, 0.18 (21%) in optB88-vdW and 0.27 (30%) in RPBE. These are too few for a pass.", "A lower arrangement may exist. A fragment that is no step's reactant has seldom had such a start.", "Of 161 random states and tops on covered faces, a search twice as long from another seed found one lower by over 0.1 eV for 29 (18%), by 1.12 eV at most, and only a higher one for 25. It found one for 1 of the 2 that had none.", "In 14 random cases with no spin in the narrower cells, VASP's r²SCAN+rVV10 gave the saddles' heights over their two ends within 0.008 eV of this program's on average (1.0% of their mean size), and 0.04 eV at worst."], "outcome": "The top is a saddle that was converged on DFT's forces, with a negative curvature along its mode. DFT relaxations from its two sides gave the structures before and after it. Those could stop at 0.05 eV/Å, so either may be a shelf and no true minimum.", "top_above_the_reactants_eV": {"covered": {"rev-vdW-DF2": 0.39, "r²SCAN+rVV10": 0.43, "optB88-vdW": 0.47, "RPBE": 0.59, "range": "0.20 eV, 43% of their mean size (0.08 eV without RPBE)"}, "clean": {"rev-vdW-DF2": 0.29, "r²SCAN+rVV10": 0.29, "optB88-vdW": 0.37, "RPBE": 0.45}}, "top_above_the_free_molecule_eV": {"covered": {"rev-vdW-DF2": -1.43, "r²SCAN+rVV10": -1.78, "optB88-vdW": -1.28, "RPBE": 1.21, "range": "2.99 eV, 210% of their mean size (0.50 eV without RPBE)", "signs": "differ, but only by RPBE's"}, "clean": {"rev-vdW-DF2": -1.66, "r²SCAN+rVV10": -2.1, "optB88-vdW": -1.48, "RPBE": 0.84}}, "rise_of_the_top_from_the_clean_face_eV": {"rev-vdW-DF2": 0.23, "r²SCAN+rVV10": 0.32, "optB88-vdW": 0.19, "RPBE": 0.37, "range": "0.18 eV, 65% of their mean size (0.13 eV without RPBE)", "signs": "agree"}, "rates": {"about": "By transition-state theory, at kT/h over the highest in free energy of the top and the two sides, with no tunnelling, diffusion or count of equivalent paths. Where two fragments meet, a constant is per site, and is to be multiplied by both coverages. The adsorbate's atoms vibrate harmonically on a rigid slab, with imaginary modes and those under 50 cm⁻¹ raised to that, which understates the entropy of what is loosely bound. They leave out the layer's own vibrations and the entropy of its arrangements. The products apart have no energy here, so no rise to them is counted.", "°C": [200, 300, 400], "forward": {"rev-vdW-DF2_zero_point_change_to_the_top_eV": -0.12, "rev-vdW-DF2_prefactor_over_the_top_at_300_°C_per_s": "3.1e+12", "log10_rate_constant_per_s": {"rev-vdW-DF2": [9.5, 10.1, 10.5], "r²SCAN+rVV10": [9.1, 9.7, 10.2], "optB88-vdW": [8.6, 9.3, 9.9], "RPBE": [7.4, 8.3, 9.0], "range": [2.1, 1.8, 1.5], "range_without_RPBE": [0.9, 0.8, 0.6]}}, "from_the_gas": {"about": "Of an ideal gas that is trapped at every collision, and then either leaves or takes this step, on 15 sites a nm². It assumes a free way to where the path begins, which may be a ready hole in the layer, so the real chance may be orders of magnitude lower.", "collisions_per_site_and_s_at_10_Pa": [4800.0, 4300.0, 4000.0], "log10_chance_per_collision_if_the_way_in_is_free": {"rev-vdW-DF2": [0.0, 0.0, 0.0], "r²SCAN+rVV10": [0.0, 0.0, 0.0], "optB88-vdW": [0.0, 0.0, 0.0], "RPBE": [-17.7, -15.5, -14.0], "range": [17.7, 15.5, 14.0], "range_without_RPBE": [0.0, 0.0, 0.0]}}}, "in_rev-vdW-DF2": {"apart": {"Ru(PhEt)(chd)*": "C to 1 Ru (×3)"}, "along_the_path": {"before": {"eV_against_the_top_on_the_structures_mesh": -0.37, "parting_C6–H8_Å": 1.14, "bonded": "H to 1 Ru; C to 1 Ru (×3)"}, "top": {"eV_against_the_top_on_the_structures_mesh": 0.0, "parting_C6–H8_Å": 1.53, "bonded": "C to 1 Ru (×4); H to 1 Ru"}, "after": {"eV_against_the_top_on_the_structures_mesh": -0.35, "parting_C6–H8_Å": 2.25, "bonded": "C to 1 Ru (×4); H to 3 Ru"}}, "at_the_top": {"bonds_to_the_slab_Å": {"C6–Ru(s)": [2.38], "H8–Ru(s)": [1.69], "C10–Ru(s)": [2.28], "C14–Ru(s)": [2.29], "C18–Ru(s)": [2.26]}, "own_bonds_Å": {"C2–C6": 1.52, "Ru1–C9": 2.27, "C6–C9": 1.47, "Ru1–C10": 2.3, "C9–C10": 1.47, "Ru1–C12": 2.22, "C10–C12": 1.45, "Ru1–C14": 2.29, "C12–C14": 1.46, "Ru1–C16": 2.22, "C14–C16": 1.46, "Ru1–C18": 2.3, "C9–C18": 1.47, "C16–C18": 1.45, "Ru1–C20": 2.15, "Ru1–C22": 2.14, "C20–C22": 1.43, "Ru1–C24": 2.15, "C22–C24": 1.44, "C24–C26": 1.52, "C26–C29": 1.54, "Ru1–C32": 2.16, "C20–C32": 1.43, "C29–C32": 1.52}, "bader_charge_e": 0.05, "bader_charges_e": {"Ru1": 0.63, "C2": 0.04, "C6": -0.09, "C9": -0.07, "C10": -0.17, "C12": -0.14, "C14": -0.17, "C16": -0.14, "C18": -0.18, "C20": -0.1, "C22": -0.1, "C24": -0.1, "C26": 0.06, "C29": 0.06, "C32": -0.1}, "work_function_eV": {"the_layer_alone": 5.69, "with_it": 4.34}, "wavenumbers_cm-1": "873i 34 43 58 76 79 98 102 126 149 175 207 229 240 250 291 297 310 363 385 405 412 430 447 459 506 516 541 561 567 598 606 718 782 790 814 830 833 836 843 864 885 890 895 903 923 941 950 958 987 997 1005 1008 1038 1055 1088 1095 1099 1120 1127 1164 1166 1222 1233 1241 1288 1300 1309 1314 1349 1363 1369 1373 1385 1399 1412 1420 1429 1437 1440 1451 1737 2900 2913 2938 2957 2977 2982 3006 3029 3031 3039 3058 3065 3071 3078 3079 3081 3086", "to_the_nearest_spectators_Å": ["H5–O(l) 2.41", "H7–O(l) 2.48", "H19–O(l) 2.51"], "structure_Å": "Ru1 0.00 0.00 3.94; C2 3.58 1.08 3.28; H3 4.47 1.73 3.25; H4 3.18 1.11 4.31; H5 3.91 0.06 3.06; C6 2.50 1.59 2.33; H7 2.23 2.63 2.57; H8 3.52 2.02 1.27; C9 1.28 0.77 2.24; C10 1.32 -0.69 2.19; H11 2.24 -1.21 2.45; C12 0.07 -1.44 2.26; H13 0.12 -2.51 2.45; C14 -1.23 -0.79 2.18; H15 -2.12 -1.34 2.47; C16 -1.24 0.67 2.23; H17 -2.19 1.18 2.41; C18 -0.02 1.45 2.16; H19 -0.07 2.50 2.43; C20 0.99 -0.27 5.83; H21 2.08 -0.35 5.89; C22 0.33 1.00 5.81; H23 0.90 1.93 5.86; C24 -1.08 0.93 5.55; H25 -1.58 1.88 5.34; C26 -1.93 -0.11 6.24; H27 -2.91 -0.17 5.73; H28 -2.15 0.21 7.27; C29 -1.23 -1.49 6.23; H30 -1.12 -1.89 7.26; H31 -1.84 -2.23 5.68; C32 0.14 -1.39 5.58; H33 0.63 -2.35 5.39; Ru(s) 2.59 1.48 -0.04; Ru(s) 1.24 -0.88 -0.08; Ru(s) -1.44 -0.85 -0.10; Ru(s) -0.12 1.48 -0.09; O(l) 5.39 -0.03 1.16; O(l) 2.68 4.64 1.17; O(l) -0.19 4.68 1.18"}}, "notes": ["In RPBE the reactant lies above the free molecule at this structure, so barriers and rates from that state mean little there."], "doubts": ["The barrier to getting through the layer from the gas has no estimate here, and may be what limits this step."], "run_times": ["a search for a fragment's layers with the learned potential PET-MAD (137 atoms): 3,325 s on 16 vCPUs (AMD EPYC).", "anneals by molecular dynamics, and relaxations with a learned potential, and not DFT (108 atoms): 91 s on one shared H100.", "relaxations with a learned potential, and not DFT (108 atoms): 1 s on one shared H100.", "rev-vdW-DF2 relaxation of a slab in our DFT code, 4 runs (108 atoms): 76 to 169 s each on 16 vCPUs (AMD EPYC).", "rev-vdW-DF2 single point on a slab in our DFT code, with a search for lower electronic states, 4 runs (108 to 141 atoms): 48 to 5,709 s each on 16 vCPUs (AMD EPYC, Intel Xeon).", "a search for a fragment's poses with the learned potential PET-MAD (133 atoms): 677 s on 16 vCPUs (AMD EPYC).", "a search for a step's saddles with the learned potential PET-MAD, 2 runs (133 to 141 atoms): 716 to 2,192 s each on 16 vCPUs (AMD EPYC).", "a search for a fragment's poses among spectators with the learned potential PET-MAD (141 atoms): 672 s on 16 vCPUs (Intel Xeon).", "rev-vdW-DF2 search for a saddle and its ends in our DFT code, with the learned potential PET-MAD choosing the steps (141 atoms): 3,645 s on 16 vCPUs (Intel Xeon).", "r²SCAN+rVV10 single point on a slab in our DFT code, with a search for lower electronic states, 2 runs (108 to 141 atoms): 284 to 585 s each on 16 vCPUs (AMD EPYC).", "optB88-vdW single point on a slab in our DFT code, with a search for lower electronic states, 2 runs (108 to 141 atoms): 93 to 141 s each on 16 vCPUs (AMD EPYC).", "RPBE single point on a slab in our DFT code, with a search for lower electronic states, 2 runs (108 to 141 atoms): 75 to 160 s each on 16 vCPUs (AMD EPYC).", "rev-vdW-DF2 force constants of an adsorbate by finite differences in our DFT code, 6 runs (141 atoms): 1,320 to 3,676 s each on 16 vCPUs (AMD EPYC, Intel Xeon)."]}